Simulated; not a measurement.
{"formula": "Ca2Pt12Ge7", "space_group": "P-3", "property": "electric field gradients and quadrupole couplings", "method": {"name": "r²SCAN", "program": "dft", "known_error": "These runs use's own PAW data, which differ from the ground state's."}, "notes": ["The gradients are for atoms at rest. Vzz is the tensor's principal value of largest size. A coupling is the size of eQVzz/h, for the isotope's tabulated quadrupole moment Q (Stone, IAEA, INDC(NDS)-0833, 2021). A site's number counts its element's sites in the structure's order.", "Spin–orbit coupling is left out, which can move the gradients at and beside Pt. In our tests it moved some heavy elements' by next to nothing, and Bi's in Bi₂Se₃ by over half."], "caution": "Some of these results are doubtful; see the notes after them.", "values": {"sites": {"Ca": {"Vzz_1e21_V_per_m2": -0.55, "asymmetry": 0.0, "isotope": "43Ca", "quadrupole_coupling_size_MHz": 0.545, "highest_NQR_line_MHz": 0.117}, "Pt1": {"Vzz_1e21_V_per_m2": 5.43, "asymmetry": 0.41, "Vzz_axis": "at 87° to its shortest bond (to Ge)"}, "Pt2": {"Vzz_1e21_V_per_m2": -3.45, "asymmetry": 0.5, "Vzz_axis": "at right angles to c (towards a neighbouring Ge)"}, "Ge1": {"Vzz_1e21_V_per_m2": 14.8, "asymmetry": 0.0, "isotope": "73Ge", "quadrupole_coupling_size_MHz": 70.0, "highest_NQR_line_MHz": 11.7}, "Ge2": {"Vzz_1e21_V_per_m2": 5.5, "asymmetry": 0.32, "isotope": "73Ge", "quadrupole_coupling_size_MHz": 26.1, "highest_NQR_line_MHz": 4.31}}}, "structure": {"cell": {"a": 10.137, "c": 3.96}, "sites": [["Ca", "2d", "1/3", "2/3", 0.2557], ["Pt", "6g", 0.0664, 0.4475, 0.7523], ["Pt", "6g", 0.1115, 0.2594, 0.2647], ["Ge", "1a", 0, 0, 0], ["Ge", "6g", 0.12, 0.7121, 0.7571]], "relaxed_in": "r²SCAN", "starting_structure": "a guess, made by putting other elements into another crystal's structure, and relaxing or resizing it with learned potentials"}, "ground_state": {"method": "r²SCAN", "program": "dft", "energy_above_hull_meV_per_atom": 4, "magnetic_order": "none"}, "notes_on_the_results": {"notes": ["By Löwdin's projections in the DFT code, Pt1's d orbitals hold 9.04 electrons, and dxy + dx²−y² − (dxz + dyz)/2 − dz² is −0.06, with z along the axis of Vzz; Pt2's d orbitals hold 9.02 electrons, and dxy + dx²−y² − (dxz + dyz)/2 − dz² is +0.04, with z along the axis of Vzz. These counts move charge from anions to cations, so they compare only between sites with like neighbours, and to about 0.03 electron. A positive imbalance makes Vzz more positive, but uneven p orbitals, which aren't counted, often outweigh it.", "The gradient at Pt1 and Pt2 is what is left of large parts that cancel.", "At Ca, Ge1 and Ge2, a coarser mesh of k-points may change the gradient by up to a quarter, or by 0.04 × 10²¹ V/m² where it is small.", "We haven't compared a gradient at Pt1 and Pt2 with measurement, so the known error doesn't cover it."]}, "run_times": {"this_property": ["r²SCAN single point with electric field gradients (21 atoms, 648 k-points): 65 s on 16 vCPUs (Intel Xeon).", "r²SCAN single point with electric field gradients on a coarser k-mesh as a check (21 atoms, 325 k-points): 2.1 min on 4 vCPUs (Intel Xeon).", "r²SCAN single point (21 atoms, 325 k-points): 56 s on 16 vCPUs (Intel Xeon).", "Together these used 41 vCPU-minutes."]}}